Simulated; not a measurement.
{"formula": "LaCu3Ru4O12", "space_group": "Im-3", "property": "surface energy and work function", "of": {"face": "(1 1 0)", "terminations": ["half a plane of O, with 2 O at 0.72 Å and O at 0.91 Å beneath it as cut", "half a plane of O, with O at 0.91 Å beneath it as cut"]}, "method": {"name": "r²SCAN on a slab", "program": "dft", "known_error": "In our r²SCAN tests on four faces of Fe and Ni, work functions were 0.25 to 1.0 eV too low, and Fe's mean surface energy matched measurement; other magnets' are untested."}, "notes": ["Those differ slightly, which adds to the error of any difference between the runs, and can by itself fail a check.", "The surface stress is rough: in our test on one face of a metal, it went from 0.8 to 1.9 N/m with the mesh and the thickness.", "The moments are sizes, for each element's outermost atoms, however deep those lie. Each is within a sphere whose radius is about 0.4 of its atom's shortest bond, so a change in that bond at the face changes the value by that alone.", "The cut leaves half of one plane on each side, and a face that ends in a whole plane can have very different values.", "The cut breaks 10.1 Ru–O (2.00 Å), 5.1 Cu–O (1.93 Å) and 5.1 La–O (2.64 Å) bonds per nm², for the two new faces together.", "The slab's two sides differ, so its energy and stress are their means, and any pair of numbers is in the order of the terminations.", "The slab is bare and stoichiometric. A learned potential (PET-OMat) chose its cut and starting positions, from which r²SCAN relaxed it, with its middle held. A reconstruction may have been missed, and no other thickness was tried.", "The remaining notes are on the crystal's structure and ground state.", "r²SCAN binds monovalent Cu in oxides too weakly against divalent Cu and the metal, by about 0.1 eV for each Cu atom in our test against measurement. So it makes Cu₂O unstable against CuO and Cu, though the real one is stable.", "Without a U, r²SCAN can turn an insulating oxide or halide with moments into a metal.", "r²SCAN can give a metal moments that are too large, or that the real one lacks, and can choose the wrong order."], "caution": "Some of these results are doubtful; see the notes after them.", "structure": {"cell": {"a": 7.471}, "sites": [["La", "2a", 0, 0, 0], ["Cu", "6b", 0, 0.5, 0.5], ["Ru", "8c", 0.25, 0.25, 0.25], ["O", "24g", 0, 0.1727, 0.3084]], "relaxed_in": "r²SCAN", "starting_structure": "a calculated one from the Materials Project", "slab": {"atoms": 40, "thickness_A": 10.6, "surface_cell": {"a": 6.47, "b": 6.47, "gamma": 109.5}}}, "values": {"mean_surface_energy_J_per_m2": 1.54, "work_function_eV": [5.88, 4.8], "mean_tensile_surface_stress_averaged_over_directions_N_per_m": 1.6, "outer_atoms_move_out_from_slab_middle_A": [{"O": -0.21}, {"O": -0.07}], "moment_within_spheres_of_topmost_atoms_μB": [{"Ru": {"least": 0.88, "greatest": 1.2}, "Cu": 0.39}, {"Ru": 0.82, "Cu": 0.21}], "their_moment_within_spheres_in_the_crystal_μB": [{"Ru": 0.83, "Cu": 0.42}, {"Ru": 0.83, "Cu": 0.42}]}, "ground_state": {"method": "r²SCAN", "program": "dft", "energy_above_hull_meV_per_atom": 9, "magnetic_order": "ferrimagnetic"}, "notes_on_the_results": {"notes": ["The slab was started in the crystal's magnetic order, and no other was tried, but the spins of some Cu atoms near a face turned over.", "Another cut of this face gives 1.55 J/m², as the mean of its two sides.", "The remaining notes are on the crystal's structure and ground state.", "The ground state leaves out spin–orbit coupling, which is strong on Ru, and can change or remove the moments, and with them the order and any gap."]}, "run_times": {"this_property": ["The learned potential PET-OMat, first guess at the structure, which DFT may not use (20 atoms): 11 s on 4 vCPUs (AMD EPYC).", "The learned potential PET-OMat, screening and relaxations of candidate slabs, 4 runs: from 2.0 min (at most 96 atoms, 1 face) to 3.5 min (at most 137 atoms, 5 faces) on 16 vCPUs (AMD EPYC), summing to 9.8 min.", "r²SCAN relaxation in a fixed cell, 2 runs (spin-polarised, cell with vacuum, 6 steps): 3.4 min (60 atoms, 25 k-points) and 4.0 min (40 atoms, 36 k-points) on 16 vCPUs.", "r²SCAN single point, 2 runs (spin-polarised): 98 s (20 atoms, 1,053 k-points) and 9.7 min (60 atoms, 64 k-points, cell with vacuum) on 16 vCPUs.", "r²SCAN single point, 2 runs (spin-polarised): 8 s (20 atoms, 1,152 k-points) and 9 s (40 atoms, 81 k-points, cell with vacuum) on one H100 GPU.", "r²SCAN relaxation in a fixed cell (40 atoms, 36 k-points, spin-polarised, cell with vacuum, 6 steps): 3.5 min on 16 vCPUs (AMD EPYC).", "r²SCAN single point, 3 runs (spin-polarised): from 4.2 min (20 atoms, 1,188 k-points) to 12 min (80 atoms, 54 k-points, cell with vacuum) on 16 vCPUs (AMD EPYC), summing to 22 min.", "r²SCAN relaxation in a fixed cell (80 atoms, 24 k-points, spin-polarised, cell with vacuum, 9 steps): 2.5 h on 16 vCPUs (Intel Xeon).", "Together these used 54 vCPU-hours and 17 s of an H100.", "These runs were for 4 cuts of its faces together."]}}